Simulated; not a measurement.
{"material": "amorphous Al₀.₆Si₀.₄O₀.₆₈N₀.₆₈ on 4H-SiC", "family": "amorphous insulators on GaN and silicon carbide", "design": {"channel": "4H-SiC", "host": "Al", "guest": "Si", "share": 0.4, "nitrogen": 0.5}, "what": "one periodic stack of amorphous Al₀.₆Si₀.₄O₀.₆₈N₀.₆₈ and 4H-SiC(0001), with two interfaces", "formula": "Al31C120H24N41O39Si141", "method": "Quenched from the melt with the learned potential PET-MAD, and partly relaxed in r²SCAN with the channel's inner planes held. The barriers use this stack's line-up, HSE06 edges for the channel, and dielectric-dependent PBE0 edges for the vibrating glass. The channel is two mirrored halves, whose backs are capped with hydrogen and face each other across a gap.", "check_against_measurements": {"summary": "Barriers for holes were compared with 18 photoemission values from three groups, mostly of simple oxides on GaN. A change of insulator within one group's values was 0.63 eV off, against 1.03 eV for predicting no change, but among the metal oxides alone it was hardly better than predicting no change. Barriers for electrons failed the same check (1.6 eV off, no better than no change), and oxynitrides, the interface's own dipole and the other properties are unchecked.", "properties": {"barrier for holes": {"bar": "missed, with an error in a change of 0.63 eV, where 0.5 was allowed and predicting no change gives 1.03", "least_change_taken_as_resolved": "0.65 eV"}}, "failed": {"barrier for electrons": "an error in a change of 1.63 eV, against a bar of 0.50 and 1.60 for predicting no change"}}, "known_limit": "Against 12 measured cases on GaN and SiC, ten of this method's conduction edges were within about 0.8 eV, as often high as low. MgO's was about 3 eV too low, and that of an oxide of Al and Ti 1.5 eV too high. So a change in the barrier for electrons between insulators was no better than predicting none.", "caveats": ["By our own rule, a cell is partly crystallised if its cations' strongest Bragg peak is over half a perfect crystal's. Glassy ones have 0.15 to 0.4 of it, and some lie between.", "The hybrid's gaps of these glasses can miss those of real films by about 2 eV either way. Silica's is 9.9 eV against a measured 8.9 (Afanas'ev and Stesmans, 2000), and MgO's barriers on GaN are 2.3 eV for holes and 0.1 for electrons, against a measured 1.2 and 2.8 (Supardan and colleagues, 2019)."], "against_photoemission": "This very pair wasn't compared. In the check's Al₂O₃ on 4H-SiC, the insulator's conduction edge over the channel's valence edge is 0.82 eV below one group's measured value, and the barrier for holes is 0.71 eV above one group's measured value. Nitrogen moves the valence edge, and this design may miss by another amount.", "quench_ps": 13.8, "partly_crystallised": false, "strongest_bragg_peak_of_the_cations": 0.229, "barriers_ev": {"electrons": 1.055, "holes": 1.323}, "r2scan_gap_at_one_k_point_ev": 2.201, "largest_force_left_ev_angstrom": 0.068, "structure_from_learned_potential": {"lattice_angstrom": [[9.228, 5.328, 0.0], [-9.228, 5.328, 0.0], [0.0, 0.0, 46.109]], "sites_fractional": [["Si", 0.0013, 0.4994, 0.5931], ["Si", 0.1668, 0.8307, 0.5929], ["Si", 0.0007, 0.9994, 0.593], ["Si", 0.1652, 0.3317, 0.5937], ["Si", 0.3343, 0.6657, 0.5932], ["Si", 0.3323, 0.1666, 0.5941], ["Si", 0.4982, 0.4999, 0.5934], ["Si", 0.6696, 0.8405, 0.5983], ["Si", 0.4936, 0.9998, 0.5981], ["Si", 0.6628, 0.3323, 0.5936], ["Si", 0.8361, 0.6653, 0.5957], ["Si", 0.8315, 0.1683, 0.5955], ["C", 0.1681, 0.6661, 0.5794], ["C", 0.3323, 0.0005, 0.5812], ["C", 0.1669, 0.1661, 0.5806], ["C", 0.3325, 0.4985, 0.5796], ["C", 0.5013, 0.8366, 0.5827], ["C", 0.497, 0.3331, 0.5799], ["C", 0.6684, 0.6696, 0.5833], ["C", 0.8339, 0.001, 0.5811], ["C", 0.6613, 0.1638, 0.5818], ["C", 0.8317, 0.4986, 0.5806], ["C", 0.999, 0.8313, 0.5804], ["C", 0.9993, 0.3319, 0.5803], ["Si", 0.1671, 0.6665, 0.5392], ["Si", 0.334, 0.0003, 0.54], ["Si", 0.1668, 0.1667, 0.5395], ["Si", 0.333, 0.4996, 0.5392], ["Si", 0.5011, 0.835, 0.5408], ["Si", 0.4991, 0.3331, 0.5393], ["Si", 0.6674, 0.668, 0.5408], ["Si", 0.8328, 0.9999, 0.5402], ["Si", 0.6652, 0.1654, 0.5405], ["Si", 0.8328, 0.4997, 0.5398], ["Si", 0.9992, 0.8325, 0.5396], ["Si", 0.9997, 0.3328, 0.5397], ["C", 0.1667, 0.5, 0.5262], ["C", 0.3333, 0.8333, 0.5262], ["C", 0.1667, 1.0, 0.5262], ["C", 0.3333, 0.3333, 0.5262], ["C", 0.5, 0.6667, 0.5262], ["C", 0.5, 0.1667, 0.5262], ["C", 0.6667, 0.5, 0.5262], ["C", 0.8333, 0.8333, 0.5262], ["C", 0.6667, 1.0, 0.5262], ["C", 0.8333, 0.3333, 0.5262], ["C", 0.0, 0.6667, 0.5262], ["C", 0.0, 0.1667, 0.5262], ["Si", 0.1667, 0.5, 0.4851], ["Si", 0.3333, 0.8333, 0.4851], ["Si", 0.1667, 1.0, 0.4851], ["Si", 0.3333, 0.3333, 0.4851], ["Si", 0.5, 0.6667, 0.4851], ["Si", 0.5, 0.1667, 0.4851], ["Si", 0.6667, 0.5, 0.4851], ["Si", 0.8333, 0.8333, 0.4851], ["Si", 0.6667, 1.0, 0.4851], ["Si", 0.8333, 0.3333, 0.4851], ["Si", 0.0, 0.6667, 0.4851], ["Si", 0.0, 0.1667, 0.4851], ["C", 0.1667, 0.6667, 0.4714], ["C", 0.3333, 0.0, 0.4714], ["C", 0.1667, 0.1667, 0.4714], ["C", 0.3333, 0.5, 0.4714], ["C", 0.5, 0.8333, 0.4714], ["C", 0.5, 0.3333, 0.4714], ["C", 0.6667, 0.6667, 0.4714], ["C", 0.8333, 0.0, 0.4714], ["C", 0.6667, 0.1667, 0.4714], ["C", 0.8333, 0.5, 0.4714], ["C", 0.0, 0.8333, 0.4714], ["C", 0.0, 0.3333, 0.4714], ["Si", 0.1667, 0.6667, 0.4305], ["Si", 0.3333, 0.0, 0.4305], ["Si", 0.1667, 0.1667, 0.4305], ["Si", 0.3333, 0.5, 0.4305], ["Si", 0.5, 0.8333, 0.4305], ["Si", 0.5, 0.3333, 0.4305], ["Si", 0.6667, 0.6667, 0.4305], ["Si", 0.8333, 0.0, 0.4305], ["Si", 0.6667, 0.1667, 0.4305], ["Si", 0.8333, 0.5, 0.4305], ["Si", 0.0, 0.8333, 0.4305], ["Si", 0.0, 0.3333, 0.4305], ["C", 1.0, 0.5, 0.417], ["C", 0.1667, 0.8333, 0.417], ["C", 0.0, 0.0, 0.417], ["C", 0.1667, 0.3333, 0.417], ["C", 0.3333, 0.6667, 0.417], ["C", 0.3333, 0.1667, 0.417], ["C", 0.5, 0.5, 0.417], ["C", 0.6667, 0.8333, 0.417], ["C", 0.5, 1.0, 0.417], ["C", 0.6667, 0.3333, 0.417], ["C", 0.8333, 0.6667, 0.417], ["C", 0.8333, 0.1667, 0.417], ["Si", 1.0, 0.5, 0.3759], ["Si", 0.1667, 0.8333, 0.3759], ["Si", 0.0, 0.0, 0.3759], ["Si", 0.1667, 0.3333, 0.3759], ["Si", 0.3333, 0.6667, 0.3759], ["Si", 0.3333, 0.1667, 0.3759], ["Si", 0.5, 0.5, 0.3759], ["Si", 0.6667, 0.8333, 0.3759], ["Si", 0.5, 1.0, 0.3759], ["Si", 0.6667, 0.3333, 0.3759], ["Si", 0.8333, 0.6667, 0.3759], ["Si", 0.8333, 0.1667, 0.3759], ["C", 0.1667, 0.6667, 0.3622], ["C", 0.3333, 0.0, 0.3622], ["C", 0.1667, 0.1667, 0.3622], ["C", 0.3333, 0.5, 0.3622], ["C", 0.5, 0.8333, 0.3622], ["C", 0.5, 0.3333, 0.3622], ["C", 0.6667, 0.6667, 0.3622], ["C", 0.8333, 0.0, 0.3622], ["C", 0.6667, 0.1667, 0.3622], ["C", 0.8333, 0.5, 0.3622], ["C", 0.0, 0.8333, 0.3622], ["C", 0.0, 0.3333, 0.3622], ["H", 0.1667, 0.6667, 0.339], ["H", 0.3333, 0.0, 0.339], ["H", 0.1667, 0.1667, 0.339], ["H", 0.3333, 0.5, 0.339], ["H", 0.5, 0.8333, 0.339], ["H", 0.5, 0.3333, 0.339], ["H", 0.6667, 0.6667, 0.339], ["H", 0.8333, 0.0, 0.339], ["H", 0.6667, 0.1667, 0.339], ["H", 0.8333, 0.5, 0.339], ["H", 0.0, 0.8333, 0.339], ["H", 0.0, 0.3333, 0.339], ["Si", 0.0023, 0.5048, 0.0001], ["Si", 0.1648, 0.8416, 0.9993], ["Si", 0.0039, 0.0071, 0.9994], ["Si", 0.1659, 0.3371, 0.9992], ["Si", 0.3336, 0.6732, 0.0007], ["Si", 0.3356, 0.1734, 0.9997], ["Si", 0.5039, 0.5026, 0.9999], ["Si", 0.6668, 0.8346, 0.0005], ["Si", 0.5038, 0.0085, 0.0012], ["Si", 0.6665, 0.3376, 0.0004], ["Si", 0.8377, 0.6792, 0.996], ["Si", 0.8339, 0.1747, 0.9996], ["C", 0.167, 0.6733, 0.0132], ["C", 0.3333, 0.0036, 0.0134], ["C", 0.1683, 0.1721, 0.0134], ["C", 0.3351, 0.5055, 0.0124], ["C", 0.5016, 0.8381, 0.0138], ["C", 0.5007, 0.337, 0.0149], ["C", 0.6702, 0.6712, 0.0132], ["C", 0.834, 0.0045, 0.0122], ["C", 0.6684, 0.1721, 0.0148], ["C", 0.8357, 0.5084, 0.0114], ["C", 0.0002, 0.8386, 0.0134], ["C", 0.0008, 0.3386, 0.0142], ["Si", 0.1665, 0.6678, 0.0546], ["Si", 0.333, 0.0006, 0.0545], ["Si", 0.167, 0.1676, 0.0543], ["Si", 0.3336, 0.5006, 0.0541], ["Si", 0.5004, 0.834, 0.0549], ["Si", 0.4999, 0.3337, 0.0549], ["Si", 0.668, 0.6672, 0.0543], ["Si", 0.8336, 0.0008, 0.0541], ["Si", 0.667, 0.1677, 0.0551], ["Si", 0.8337, 0.5021, 0.0537], ["Si", 0.9997, 0.8337, 0.0543], ["Si", 0.9998, 0.3341, 0.0547], ["C", 0.1667, 0.5, 0.0681], ["C", 0.3333, 0.8333, 0.0681], ["C", 0.1667, 1.0, 0.0681], ["C", 0.3333, 0.3333, 0.0681], ["C", 0.5, 0.6667, 0.0681], ["C", 0.5, 0.1667, 0.0681], ["C", 0.6667, 0.5, 0.0681], ["C", 0.8333, 0.8333, 0.0681], ["C", 0.6667, 1.0, 0.0681], ["C", 0.8333, 0.3333, 0.0681], ["C", 0.0, 0.6667, 0.0681], ["C", 0.0, 0.1667, 0.0681], ["Si", 0.1667, 0.5, 0.1092], ["Si", 0.3333, 0.8333, 0.1092], ["Si", 0.1667, 1.0, 0.1092], ["Si", 0.3333, 0.3333, 0.1092], ["Si", 0.5, 0.6667, 0.1092], ["Si", 0.5, 0.1667, 0.1092], ["Si", 0.6667, 0.5, 0.1092], ["Si", 0.8333, 0.8333, 0.1092], ["Si", 0.6667, 1.0, 0.1092], ["Si", 0.8333, 0.3333, 0.1092], ["Si", 0.0, 0.6667, 0.1092], ["Si", 0.0, 0.1667, 0.1092], ["C", 0.1667, 0.6667, 0.1229], ["C", 0.3333, 0.0, 0.1229], ["C", 0.1667, 0.1667, 0.1229], ["C", 0.3333, 0.5, 0.1229], ["C", 0.5, 0.8333, 0.1229], ["C", 0.5, 0.3333, 0.1229], ["C", 0.6667, 0.6667, 0.1229], ["C", 0.8333, 0.0, 0.1229], ["C", 0.6667, 0.1667, 0.1229], ["C", 0.8333, 0.5, 0.1229], ["C", 0.0, 0.8333, 0.1229], ["C", 0.0, 0.3333, 0.1229], ["Si", 0.1667, 0.6667, 0.1638], ["Si", 0.3333, 0.0, 0.1638], ["Si", 0.1667, 0.1667, 0.1638], ["Si", 0.3333, 0.5, 0.1638], ["Si", 0.5, 0.8333, 0.1638], ["Si", 0.5, 0.3333, 0.1638], ["Si", 0.6667, 0.6667, 0.1638], ["Si", 0.8333, 0.0, 0.1638], ["Si", 0.6667, 0.1667, 0.1638], ["Si", 0.8333, 0.5, 0.1638], ["Si", 0.0, 0.8333, 0.1638], ["Si", 0.0, 0.3333, 0.1638], ["C", 1.0, 0.5, 0.1774], ["C", 0.1667, 0.8333, 0.1774], ["C", 0.0, 0.0, 0.1774], ["C", 0.1667, 0.3333, 0.1774], ["C", 0.3333, 0.6667, 0.1774], ["C", 0.3333, 0.1667, 0.1774], ["C", 0.5, 0.5, 0.1774], ["C", 0.6667, 0.8333, 0.1774], ["C", 0.5, 1.0, 0.1774], ["C", 0.6667, 0.3333, 0.1774], ["C", 0.8333, 0.6667, 0.1774], ["C", 0.8333, 0.1667, 0.1774], ["Si", 1.0, 0.5, 0.2184], ["Si", 0.1667, 0.8333, 0.2184], ["Si", 0.0, 0.0, 0.2184], ["Si", 0.1667, 0.3333, 0.2184], ["Si", 0.3333, 0.6667, 0.2184], ["Si", 0.3333, 0.1667, 0.2184], ["Si", 0.5, 0.5, 0.2184], ["Si", 0.6667, 0.8333, 0.2184], ["Si", 0.5, 1.0, 0.2184], ["Si", 0.6667, 0.3333, 0.2184], ["Si", 0.8333, 0.6667, 0.2184], ["Si", 0.8333, 0.1667, 0.2184], ["C", 0.1667, 0.6667, 0.2321], ["C", 0.3333, 0.0, 0.2321], ["C", 0.1667, 0.1667, 0.2321], ["C", 0.3333, 0.5, 0.2321], ["C", 0.5, 0.8333, 0.2321], ["C", 0.5, 0.3333, 0.2321], ["C", 0.6667, 0.6667, 0.2321], ["C", 0.8333, 0.0, 0.2321], ["C", 0.6667, 0.1667, 0.2321], ["C", 0.8333, 0.5, 0.2321], ["C", 0.0, 0.8333, 0.2321], ["C", 0.0, 0.3333, 0.2321], ["H", 0.1667, 0.6667, 0.2553], ["H", 0.3333, 0.0, 0.2553], ["H", 0.1667, 0.1667, 0.2553], ["H", 0.3333, 0.5, 0.2553], ["H", 0.5, 0.8333, 0.2553], ["H", 0.5, 0.3333, 0.2553], ["H", 0.6667, 0.6667, 0.2553], ["H", 0.8333, 0.0, 0.2553], ["H", 0.6667, 0.1667, 0.2553], ["H", 0.8333, 0.5, 0.2553], ["H", 0.0, 0.8333, 0.2553], ["H", 0.0, 0.3333, 0.2553], ["Si", 0.5714, 0.7758, 0.8895], ["O", 0.2728, 0.7092, 0.7192], ["N", 0.7652, 0.8636, 0.74], ["N", 0.1948, 0.9757, 0.6778], ["Al", 0.0205, 0.8176, 0.6924], ["O", 0.9607, 0.0504, 0.6772], ["Al", 0.2553, 0.1098, 0.7082], ["O", 0.5672, 0.9902, 0.7475], ["N", 0.9741, 0.8802, 0.7826], ["Si", 0.0969, 0.6465, 0.7135], ["Al", 0.3498, 0.8386, 0.892], ["Si", 0.4667, 0.6438, 0.7922], ["Si", 0.0233, 0.6597, 0.6443], ["O", 0.6333, 0.3379, 0.6286], ["Si", 0.3226, 0.0115, 0.841], ["O", 0.0273, 0.5131, 0.9637], ["N", 0.5202, 0.3291, 0.8141], ["O", 0.5242, 0.8688, 0.9127], ["Si", 0.0037, 0.8688, 0.9441], ["Al", 0.5046, 0.8454, 0.9495], ["O", 0.1469, 0.3355, 0.9647], ["N", 0.7562, 0.6531, 0.8298], ["N", 0.1701, 0.336, 0.6321], ["N", 0.5778, 0.4161, 0.6773], ["N", 0.1591, 0.8477, 0.9601], ["O", 0.0126, 0.1684, 0.8808], ["Si", 0.5635, 0.4081, 0.7756], ["N", 0.5239, 0.4942, 0.9634], ["Al", 0.7086, 0.5936, 0.6605], ["N", 0.5741, 0.6399, 0.9087], ["Al", 0.6573, 0.8987, 0.7682], ["O", 0.2066, 0.7101, 0.9116], ["Al", 0.8553, 0.9011, 0.6524], ["N", 0.0283, 0.9225, 0.9081], ["N", 0.1482, 0.4364, 0.8552], ["Al", 0.2078, 0.9974, 0.8903], ["O", 0.4556, 0.4398, 0.8579], ["O", 0.0443, 0.757, 0.7285], ["O", 0.7025, 0.3434, 0.72], ["N", 0.829, 0.195, 0.9629], ["N", 0.3224, 0.575, 0.814], ["Al", 0.6393, 0.4758, 0.8444], ["O", 0.2406, 0.8729, 0.8622], ["N", 0.8158, 0.761, 0.6848], ["N", 0.5145, 0.0144, 0.963], ["O", 0.6202, 0.7904, 0.8037], ["N", 0.2476, 0.2509, 0.6878], ["Al", 0.9911, 0.3412, 0.6457], ["N", 0.4499, 0.7179, 0.7602], ["Al", 0.8314, 0.6871, 0.794], ["Al", 0.0028, 0.3368, 0.947], ["Al", 0.3944, 0.0636, 0.7883], ["N", 0.7274, 0.8781, 0.8722], ["N", 0.0189, 0.3249, 0.6849], ["Al", 0.6666, 0.03, 0.6501], ["O", 0.2251, 0.4347, 0.7285], ["N", 0.0112, 0.5089, 0.6299], ["Si", 0.9051, 0.1496, 0.6952], ["N", 0.1691, 0.8233, 0.6301], ["Al", 0.3849, 0.6153, 0.7258], ["N", 0.4163, 0.7306, 0.869], ["Al", 0.154, 0.1407, 0.6551], ["Al", 0.0481, 0.3549, 0.747], ["Al", 0.0681, 0.0199, 0.8132], ["Al", 0.3829, 0.8399, 0.7493], ["Si", 0.1923, 0.3678, 0.6941], ["O", 0.6712, 0.1917, 0.9152], ["N", 0.4774, 0.0007, 0.637], ["Al", 0.6584, 0.6612, 0.9443], ["N", 0.3528, 0.1793, 0.9628], ["Si", 0.7071, 0.7682, 0.7112], ["O", 0.0236, 0.3818, 0.9114], ["Al", 0.1636, 0.6777, 0.9465], ["Si", 0.1072, 0.3385, 0.8878], ["Si", 0.5034, 0.3345, 0.9512], ["Si", 0.3652, 0.2864, 0.8379], ["Al", 0.6078, 0.1683, 0.7402], ["O", 0.5401, 0.6735, 0.704], ["N", 0.7552, 0.5206, 0.7725], ["O", 0.1125, 0.0321, 0.7354], ["O", 0.3406, 0.6424, 0.6283], ["Si", 0.6126, 0.2292, 0.8297], ["N", 0.0328, 0.3429, 0.7861], ["O", 0.4972, 0.5145, 0.784], ["N", 0.3339, 0.1634, 0.6342], ["N", 0.4805, 0.4822, 0.6322], ["Si", 0.6748, 0.183, 0.9493], ["O", 0.6385, 0.8093, 0.964], ["Al", 0.1577, 0.3874, 0.8162], ["O", 0.3336, 0.7008, 0.9643], ["O", 0.0071, 0.5, 0.7346], ["Si", 0.3028, 0.5926, 0.8496], ["N", 0.0325, 0.6553, 0.6808], ["O", 0.2308, 0.0113, 0.8113], ["O", 0.2611, 0.3745, 0.902], ["O", 0.0126, 0.0027, 0.9641], ["O", 0.7924, 0.2619, 0.7583], ["O", 0.5211, 0.2213, 0.7677], ["O", 0.5175, 0.4188, 0.7381], ["O", 0.7329, 0.0727, 0.6877], ["Si", 0.4937, 0.3318, 0.6454], ["Si", 0.8517, 0.2171, 0.7892], ["Al", 0.827, 0.4399, 0.7489], ["N", 0.6876, 0.8678, 0.6355], ["Al", 0.9233, 0.983, 0.8811], ["N", 0.8599, 0.6683, 0.6337], ["O", 0.9518, 0.9544, 0.8418], ["O", 0.4462, 0.1672, 0.7128], ["O", 0.3041, 0.5199, 0.6772], ["N", 0.6397, 0.3144, 0.8618], ["Al", 0.9337, 0.0093, 0.7552], ["Al", 0.1123, 0.8907, 0.7571], ["Al", 0.543, 0.2101, 0.8949], ["O", 0.2143, 0.249, 0.8186], ["Si", 0.327, 0.4977, 0.6429], ["O", 0.9597, 0.17, 0.7302], ["N", 0.3754, 0.0249, 0.9078], ["N", 0.3121, 0.1423, 0.8606], ["N", 0.6506, 0.3201, 0.9633], ["N", 0.4787, 0.0528, 0.8234], ["Al", 0.4425, 0.4554, 0.8984], ["O", 0.0155, 0.0035, 0.6292], ["N", 0.8463, 0.7148, 0.9581], ["Si", 0.3032, 0.9785, 0.6476], ["O", 0.5064, 0.3405, 0.9149], ["Al", 0.3434, 0.0161, 0.9469], ["N", 0.29, 0.9232, 0.7626], ["Si", 0.5529, 0.3468, 0.7108], ["Al", 0.7532, 0.8209, 0.8369], ["N", 0.83, 0.0519, 0.7839], ["N", 0.8292, 0.1809, 0.632], ["O", 0.759, 0.2495, 0.8135]]}, "structure_after_r2scan": {"lattice_angstrom": [[9.228, 5.328, 0.0], [-9.228, 5.328, 0.0], [0.0, 0.0, 46.109]], "sites_fractional": [["Si", 0.0002, 0.4963, 0.5931], ["Si", 0.1663, 0.8276, 0.5928], ["Si", 0.0005, 0.9971, 0.5929], ["Si", 0.1642, 0.3294, 0.5938], ["Si", 0.3338, 0.6629, 0.5935], ["Si", 0.3312, 0.1629, 0.5939], ["Si", 0.4968, 0.4963, 0.5936], ["Si", 0.6691, 0.8367, 0.5983], ["Si", 0.4935, 0.9966, 0.598], ["Si", 0.6624, 0.3305, 0.5934], ["Si", 0.836, 0.663, 0.5956], ["Si", 0.8305, 0.1654, 0.5955], ["C", 0.1676, 0.6633, 0.5796], ["C", 0.3319, 0.9977, 0.5812], ["C", 0.1666, 0.1642, 0.5807], ["C", 0.3319, 0.4963, 0.5797], ["C", 0.5006, 0.8337, 0.5827], ["C", 0.4962, 0.3302, 0.5799], ["C", 0.6673, 0.6661, 0.5834], ["C", 0.8335, 0.9986, 0.5812], ["C", 0.6611, 0.1622, 0.5818], ["C", 0.8313, 0.4964, 0.5806], ["C", 0.9989, 0.8294, 0.5804], ["C", 0.9985, 0.3294, 0.5803], ["Si", 0.1671, 0.666, 0.5392], ["Si", 0.3338, 0.9998, 0.5399], ["Si", 0.1668, 0.1664, 0.5395], ["Si", 0.3329, 0.4992, 0.5393], ["Si", 0.5009, 0.8343, 0.5408], ["Si", 0.4988, 0.3325, 0.5393], ["Si", 0.6672, 0.6672, 0.5408], ["Si", 0.8329, 0.9996, 0.5403], ["Si", 0.6651, 0.1651, 0.5404], ["Si", 0.8327, 0.4993, 0.5398], ["Si", 0.9991, 0.8321, 0.5396], ["Si", 0.9995, 0.3324, 0.5397], ["C", 0.1667, 0.5, 0.5262], ["C", 0.3333, 0.8333, 0.5262], ["C", 0.1667, 1.0, 0.5262], ["C", 0.3333, 0.3333, 0.5262], ["C", 0.5, 0.6667, 0.5262], ["C", 0.5, 0.1667, 0.5262], ["C", 0.6667, 0.5, 0.5262], ["C", 0.8333, 0.8333, 0.5262], ["C", 0.6667, 1.0, 0.5262], ["C", 0.8333, 0.3333, 0.5262], ["C", 0.0, 0.6667, 0.5262], ["C", 0.0, 0.1667, 0.5262], ["Si", 0.1667, 0.5, 0.4851], ["Si", 0.3333, 0.8333, 0.4851], ["Si", 0.1667, 1.0, 0.4851], ["Si", 0.3333, 0.3333, 0.4851], ["Si", 0.5, 0.6667, 0.4851], ["Si", 0.5, 0.1667, 0.4851], ["Si", 0.6667, 0.5, 0.4851], ["Si", 0.8333, 0.8333, 0.4851], ["Si", 0.6667, 1.0, 0.4851], ["Si", 0.8333, 0.3333, 0.4851], ["Si", 0.0, 0.6667, 0.4851], ["Si", 0.0, 0.1667, 0.4851], ["C", 0.1667, 0.6667, 0.4714], ["C", 0.3333, 0.0, 0.4714], ["C", 0.1667, 0.1667, 0.4714], ["C", 0.3333, 0.5, 0.4714], ["C", 0.5, 0.8333, 0.4714], ["C", 0.5, 0.3333, 0.4714], ["C", 0.6667, 0.6667, 0.4714], ["C", 0.8333, 0.0, 0.4714], ["C", 0.6667, 0.1667, 0.4714], ["C", 0.8333, 0.5, 0.4714], ["C", 0.0, 0.8333, 0.4714], ["C", 0.0, 0.3333, 0.4714], ["Si", 0.1667, 0.6667, 0.4305], ["Si", 0.3333, 0.0, 0.4305], ["Si", 0.1667, 0.1667, 0.4305], ["Si", 0.3333, 0.5, 0.4305], ["Si", 0.5, 0.8333, 0.4305], ["Si", 0.5, 0.3333, 0.4305], ["Si", 0.6667, 0.6667, 0.4305], ["Si", 0.8333, 0.0, 0.4305], ["Si", 0.6667, 0.1667, 0.4305], ["Si", 0.8333, 0.5, 0.4305], ["Si", 0.0, 0.8333, 0.4305], ["Si", 0.0, 0.3333, 0.4305], ["C", 1.0, 0.5, 0.417], ["C", 0.1667, 0.8333, 0.417], ["C", 0.0, 0.0, 0.417], ["C", 0.1667, 0.3333, 0.417], ["C", 0.3333, 0.6667, 0.417], ["C", 0.3333, 0.1667, 0.417], ["C", 0.5, 0.5, 0.417], ["C", 0.6667, 0.8333, 0.417], ["C", 0.5, 1.0, 0.417], ["C", 0.6667, 0.3333, 0.417], ["C", 0.8333, 0.6667, 0.417], ["C", 0.8333, 0.1667, 0.417], ["Si", 1.0, 0.5, 0.3759], ["Si", 0.1667, 0.8333, 0.3759], ["Si", 0.0, 0.0, 0.3759], ["Si", 0.1667, 0.3333, 0.3759], ["Si", 0.3333, 0.6667, 0.3759], ["Si", 0.3333, 0.1667, 0.3759], ["Si", 0.5, 0.5, 0.3759], ["Si", 0.6667, 0.8333, 0.3759], ["Si", 0.5, 1.0, 0.3759], ["Si", 0.6667, 0.3333, 0.3759], ["Si", 0.8333, 0.6667, 0.3759], ["Si", 0.8333, 0.1667, 0.3759], ["C", 0.1667, 0.6667, 0.3622], ["C", 0.3333, 0.0, 0.3622], ["C", 0.1667, 0.1667, 0.3622], ["C", 0.3333, 0.5, 0.3622], ["C", 0.5, 0.8333, 0.3622], ["C", 0.5, 0.3333, 0.3622], ["C", 0.6667, 0.6667, 0.3622], ["C", 0.8333, 0.0, 0.3622], ["C", 0.6667, 0.1667, 0.3622], ["C", 0.8333, 0.5, 0.3622], ["C", 0.0, 0.8333, 0.3622], ["C", 0.0, 0.3333, 0.3622], ["H", 0.1667, 0.6667, 0.339], ["H", 0.3333, 0.0, 0.339], ["H", 0.1667, 0.1667, 0.339], ["H", 0.3333, 0.5, 0.339], ["H", 0.5, 0.8333, 0.339], ["H", 0.5, 0.3333, 0.339], ["H", 0.6667, 0.6667, 0.339], ["H", 0.8333, 0.0, 0.339], ["H", 0.6667, 0.1667, 0.339], ["H", 0.8333, 0.5, 0.339], ["H", 0.0, 0.8333, 0.339], ["H", 0.0, 0.3333, 0.339], ["Si", 0.002, 0.5017, 0.0003], ["Si", 0.1643, 0.8388, 0.9996], ["Si", 0.0034, 0.0043, 0.9994], ["Si", 0.1655, 0.3347, 0.9994], ["Si", 0.3333, 0.6705, 0.001], ["Si", 0.335, 0.1704, 0.9997], ["Si", 0.5033, 0.4992, 0.9999], ["Si", 0.666, 0.8312, 0.0006], ["Si", 0.5038, 0.0055, 0.0014], ["Si", 0.6665, 0.3348, 0.0004], ["Si", 0.8371, 0.6765, 0.9963], ["Si", 0.8342, 0.1719, 0.9999], ["C", 0.1665, 0.6708, 0.0133], ["C", 0.3334, 0.0012, 0.0134], ["C", 0.1679, 0.1698, 0.0134], ["C", 0.335, 0.5031, 0.0124], ["C", 0.5015, 0.8358, 0.0139], ["C", 0.5004, 0.3343, 0.0149], ["C", 0.6693, 0.6683, 0.0133], ["C", 0.8336, 0.0016, 0.0121], ["C", 0.6684, 0.1697, 0.0149], ["C", 0.8355, 0.5059, 0.0114], ["C", 0.0001, 0.8365, 0.0135], ["C", 0.0008, 0.3363, 0.0143], ["Si", 0.1663, 0.6674, 0.0546], ["Si", 0.3329, 0.0002, 0.0545], ["Si", 0.167, 0.1672, 0.0542], ["Si", 0.3336, 0.5002, 0.0541], ["Si", 0.5004, 0.8336, 0.0549], ["Si", 0.4998, 0.3332, 0.0549], ["Si", 0.6678, 0.6667, 0.0543], ["Si", 0.8334, 0.0001, 0.054], ["Si", 0.667, 0.1673, 0.055], ["Si", 0.8336, 0.5015, 0.0537], ["Si", 0.9996, 0.8333, 0.0543], ["Si", 0.9998, 0.3336, 0.0547], ["C", 0.1667, 0.5, 0.0681], ["C", 0.3333, 0.8333, 0.0681], ["C", 0.1667, 1.0, 0.0681], ["C", 0.3333, 0.3333, 0.0681], ["C", 0.5, 0.6667, 0.0681], ["C", 0.5, 0.1667, 0.0681], ["C", 0.6667, 0.5, 0.0681], ["C", 0.8333, 0.8333, 0.0681], ["C", 0.6667, 1.0, 0.0681], ["C", 0.8333, 0.3333, 0.0681], ["C", 0.0, 0.6667, 0.0681], ["C", 0.0, 0.1667, 0.0681], ["Si", 0.1667, 0.5, 0.1092], ["Si", 0.3333, 0.8333, 0.1092], ["Si", 0.1667, 1.0, 0.1092], ["Si", 0.3333, 0.3333, 0.1092], ["Si", 0.5, 0.6667, 0.1092], ["Si", 0.5, 0.1667, 0.1092], ["Si", 0.6667, 0.5, 0.1092], ["Si", 0.8333, 0.8333, 0.1092], ["Si", 0.6667, 1.0, 0.1092], ["Si", 0.8333, 0.3333, 0.1092], ["Si", 0.0, 0.6667, 0.1092], ["Si", 0.0, 0.1667, 0.1092], ["C", 0.1667, 0.6667, 0.1229], ["C", 0.3333, 0.0, 0.1229], ["C", 0.1667, 0.1667, 0.1229], ["C", 0.3333, 0.5, 0.1229], ["C", 0.5, 0.8333, 0.1229], ["C", 0.5, 0.3333, 0.1229], ["C", 0.6667, 0.6667, 0.1229], ["C", 0.8333, 0.0, 0.1229], ["C", 0.6667, 0.1667, 0.1229], ["C", 0.8333, 0.5, 0.1229], ["C", 0.0, 0.8333, 0.1229], ["C", 0.0, 0.3333, 0.1229], ["Si", 0.1667, 0.6667, 0.1638], ["Si", 0.3333, 0.0, 0.1638], ["Si", 0.1667, 0.1667, 0.1638], ["Si", 0.3333, 0.5, 0.1638], ["Si", 0.5, 0.8333, 0.1638], ["Si", 0.5, 0.3333, 0.1638], ["Si", 0.6667, 0.6667, 0.1638], ["Si", 0.8333, 0.0, 0.1638], ["Si", 0.6667, 0.1667, 0.1638], ["Si", 0.8333, 0.5, 0.1638], ["Si", 0.0, 0.8333, 0.1638], ["Si", 0.0, 0.3333, 0.1638], ["C", 1.0, 0.5, 0.1774], ["C", 0.1667, 0.8333, 0.1774], ["C", 0.0, 0.0, 0.1774], ["C", 0.1667, 0.3333, 0.1774], ["C", 0.3333, 0.6667, 0.1774], ["C", 0.3333, 0.1667, 0.1774], ["C", 0.5, 0.5, 0.1774], ["C", 0.6667, 0.8333, 0.1774], ["C", 0.5, 1.0, 0.1774], ["C", 0.6667, 0.3333, 0.1774], ["C", 0.8333, 0.6667, 0.1774], ["C", 0.8333, 0.1667, 0.1774], ["Si", 1.0, 0.5, 0.2184], ["Si", 0.1667, 0.8333, 0.2184], ["Si", 0.0, 0.0, 0.2184], ["Si", 0.1667, 0.3333, 0.2184], ["Si", 0.3333, 0.6667, 0.2184], ["Si", 0.3333, 0.1667, 0.2184], ["Si", 0.5, 0.5, 0.2184], ["Si", 0.6667, 0.8333, 0.2184], ["Si", 0.5, 1.0, 0.2184], ["Si", 0.6667, 0.3333, 0.2184], ["Si", 0.8333, 0.6667, 0.2184], ["Si", 0.8333, 0.1667, 0.2184], ["C", 0.1667, 0.6667, 0.2321], ["C", 0.3333, 0.0, 0.2321], ["C", 0.1667, 0.1667, 0.2321], ["C", 0.3333, 0.5, 0.2321], ["C", 0.5, 0.8333, 0.2321], ["C", 0.5, 0.3333, 0.2321], ["C", 0.6667, 0.6667, 0.2321], ["C", 0.8333, 0.0, 0.2321], ["C", 0.6667, 0.1667, 0.2321], ["C", 0.8333, 0.5, 0.2321], ["C", 0.0, 0.8333, 0.2321], ["C", 0.0, 0.3333, 0.2321], ["H", 0.1667, 0.6667, 0.2553], ["H", 0.3333, 0.0, 0.2553], ["H", 0.1667, 0.1667, 0.2553], ["H", 0.3333, 0.5, 0.2553], ["H", 0.5, 0.8333, 0.2553], ["H", 0.5, 0.3333, 0.2553], ["H", 0.6667, 0.6667, 0.2553], ["H", 0.8333, 0.0, 0.2553], ["H", 0.6667, 0.1667, 0.2553], ["H", 0.8333, 0.5, 0.2553], ["H", 0.0, 0.8333, 0.2553], ["H", 0.0, 0.3333, 0.2553], ["Si", 0.5687, 0.7651, 0.8894], ["O", 0.2705, 0.6975, 0.7187], ["N", 0.7648, 0.8513, 0.74], ["N", 0.1933, 0.9678, 0.6777], ["Al", 0.0197, 0.8098, 0.6929], ["O", 0.9578, 0.0357, 0.6774], ["Al", 0.2544, 0.1001, 0.7087], ["O", 0.5669, 0.9773, 0.7477], ["N", 0.9718, 0.8659, 0.7829], ["Si", 0.0948, 0.6361, 0.7133], ["Al", 0.3472, 0.8276, 0.892], ["Si", 0.4649, 0.6301, 0.7915], ["Si", 0.0246, 0.6554, 0.6442], ["O", 0.6338, 0.3383, 0.6286], ["Si", 0.3192, 0.9979, 0.8408], ["O", 0.0276, 0.5093, 0.9638], ["N", 0.5198, 0.3165, 0.8141], ["O", 0.5207, 0.8578, 0.9125], ["Si", 0.0035, 0.8641, 0.9443], ["Al", 0.5037, 0.84, 0.9494], ["O", 0.1468, 0.3324, 0.9649], ["N", 0.7539, 0.6393, 0.8301], ["N", 0.1677, 0.3339, 0.632], ["N", 0.5763, 0.4054, 0.6775], ["N", 0.1586, 0.8436, 0.9602], ["O", 0.009, 0.1579, 0.8799], ["Si", 0.5621, 0.3942, 0.7758], ["N", 0.5246, 0.4887, 0.9635], ["Al", 0.7167, 0.5799, 0.6615], ["N", 0.5702, 0.6297, 0.9088], ["Al", 0.6568, 0.8851, 0.7683], ["O", 0.2055, 0.7005, 0.912], ["Al", 0.8538, 0.8867, 0.6518], ["N", 0.0283, 0.9158, 0.9082], ["N", 0.1472, 0.4261, 0.855], ["Al", 0.2068, 0.9884, 0.8901], ["O", 0.4537, 0.4267, 0.8578], ["O", 0.0435, 0.7469, 0.7287], ["O", 0.7006, 0.3304, 0.72], ["N", 0.8301, 0.1923, 0.9631], ["N", 0.321, 0.5642, 0.8136], ["Al", 0.6374, 0.4616, 0.8444], ["O", 0.2379, 0.8611, 0.8625], ["N", 0.8146, 0.7487, 0.6853], ["N", 0.5152, 0.0097, 0.963], ["O", 0.6184, 0.776, 0.8034], ["N", 0.2449, 0.2401, 0.6881], ["Al", 0.9906, 0.3345, 0.6455], ["N", 0.4482, 0.7033, 0.7595], ["Al", 0.8293, 0.6729, 0.7944], ["Al", 0.0034, 0.3336, 0.947], ["Al", 0.3941, 0.0466, 0.7882], ["N", 0.7255, 0.8678, 0.8723], ["N", 0.0155, 0.3121, 0.6848], ["Al", 0.6676, 0.0224, 0.6501], ["O", 0.2212, 0.4219, 0.7284], ["N", 0.0088, 0.5032, 0.63], ["Si", 0.9033, 0.1365, 0.6951], ["N", 0.1697, 0.8187, 0.6301], ["Al", 0.3809, 0.6019, 0.7248], ["N", 0.4137, 0.7192, 0.8687], ["Al", 0.1515, 0.126, 0.6559], ["Al", 0.0439, 0.3412, 0.7467], ["Al", 0.0661, 0.0044, 0.8134], ["Al", 0.383, 0.8266, 0.7488], ["Si", 0.1887, 0.3562, 0.694], ["O", 0.6712, 0.1832, 0.9155], ["N", 0.4777, 0.9959, 0.6371], ["Al", 0.6573, 0.6553, 0.9443], ["N", 0.3528, 0.1743, 0.9627], ["Si", 0.7052, 0.7576, 0.7112], ["O", 0.0208, 0.3704, 0.9111], ["Al", 0.1632, 0.6739, 0.9469], ["Si", 0.1043, 0.3273, 0.8875], ["Si", 0.5031, 0.329, 0.9512], ["Si", 0.3631, 0.2738, 0.8375], ["Al", 0.609, 0.1557, 0.7404], ["O", 0.5388, 0.6624, 0.7039], ["N", 0.753, 0.5074, 0.7725], ["O", 0.1146, 0.022, 0.7364], ["O", 0.3403, 0.639, 0.6287], ["Si", 0.61, 0.2143, 0.8296], ["N", 0.031, 0.3312, 0.786], ["O", 0.4924, 0.4984, 0.784], ["N", 0.3334, 0.157, 0.6342], ["N", 0.474, 0.4733, 0.6322], ["Si", 0.6753, 0.1777, 0.9496], ["O", 0.6359, 0.8032, 0.9641], ["Al", 0.1569, 0.3756, 0.8159], ["O", 0.3332, 0.6991, 0.9646], ["O", 0.0057, 0.4894, 0.7343], ["Si", 0.3008, 0.5821, 0.849], ["N", 0.031, 0.6478, 0.6808], ["O", 0.2291, 0.9972, 0.8109], ["O", 0.2581, 0.3623, 0.9016], ["O", 0.0134, 0.9985, 0.9641], ["O", 0.7939, 0.2502, 0.758], ["O", 0.5207, 0.2059, 0.7679], ["O", 0.5136, 0.4023, 0.7384], ["O", 0.7309, 0.0606, 0.688], ["Si", 0.4911, 0.3262, 0.6453], ["Si", 0.8508, 0.2037, 0.7892], ["Al", 0.8258, 0.4277, 0.7489], ["N", 0.6878, 0.8621, 0.6355], ["Al", 0.922, 0.9724, 0.881], ["N", 0.8626, 0.668, 0.6338], ["O", 0.9503, 0.9399, 0.8421], ["O", 0.4442, 0.154, 0.7125], ["O", 0.3004, 0.5103, 0.6775], ["N", 0.6359, 0.2995, 0.8616], ["Al", 0.9334, 0.9965, 0.7554], ["Al", 0.1122, 0.8779, 0.7578], ["Al", 0.5436, 0.2005, 0.8952], ["O", 0.213, 0.2372, 0.8182], ["Si", 0.3246, 0.4925, 0.6429], ["O", 0.9588, 0.1568, 0.7299], ["N", 0.3743, 0.0159, 0.9077], ["N", 0.3064, 0.1284, 0.86], ["N", 0.6494, 0.3141, 0.9633], ["N", 0.4759, 0.0381, 0.8237], ["Al", 0.4399, 0.4449, 0.8982], ["O", 0.0152, 0.9975, 0.6292], ["N", 0.8456, 0.712, 0.9583], ["Si", 0.3043, 0.9726, 0.6475], ["O", 0.505, 0.3316, 0.9148], ["Al", 0.3431, 0.0114, 0.9468], ["N", 0.2885, 0.9061, 0.7629], ["Si", 0.5506, 0.333, 0.7108], ["Al", 0.7509, 0.8067, 0.8372], ["N", 0.8294, 0.0389, 0.7839], ["N", 0.8278, 0.1755, 0.632], ["O", 0.7558, 0.2342, 0.8132]]}, "definitions": "The barrier for holes is the channel's valence edge less the insulator's, and that for electrons is the insulator's conduction edge less the channel's. By our own rule, the glass's valence edge passes over one filled level for every 20 anions, which in oxides usually puts it 0.2 to 0.7 eV under the highest, and with nitrogen can put it further. Its conduction edge passes over up to as many empty levels that are spread over fewer than ten atoms.", "run_times": ["r²SCAN and HSE06 on the channel's crystal (8 atoms): 8 s on 16 vCPUs (Intel Xeon).", "melt, quench and vibrations of the glass with PET-MAD, 6 runs (130 atoms): 3,363 to 4,250 s each on 4 vCPUs (AMD EPYC).", "r²SCAN relaxation of the glass in the DFT code, 6 runs (130 atoms): 141 to 482 s each on 16 vCPUs (AMD EPYC, Intel Xeon).", "levels of the glass in the DFT code, once with HSE06 and twice with dielectric-dependent PBE0, 6 runs (130 atoms): 267 to 592 s each on 16 vCPUs (Intel Xeon).", "melt and quench of the insulator on the channel with PET-MAD, 10 runs (300 atoms): 1,216 to 1,930 s each on 16 vCPUs (AMD EPYC, Intel Xeon).", "r²SCAN relaxation of the stack in the DFT code, 10 runs (396 atoms): 212 to 589 s each on 16 vCPUs (Intel Xeon)."]}